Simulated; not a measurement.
{"formula": "SrZr(AsO4)2", "space_group": "C2/m", "property": "electronic permittivity and Born charges", "method": {"name": "HSE06 perturbation theory, with the ions held, on the structure from r²SCAN", "program": "dft", "known_error": "In our tests of HSE06 on 19 crystals without moments, the electronic permittivity was typically 2% from the measured one, and at worst 35% too low."}, "notes": ["The indices and the reflectance, at normal incidence, hold well below the gap and above the vibrations, and the polarisability is by Clausius and Mossotti's relation. A single permittivity is a mean over directions, and the single index and the reflectance follow from the mean electronic permittivity. The principal indices are listed lowest first, and the birefringence is their spread.", "Tensors have x along a and y in the plane of a and b, and a Born tensor is that of the atom at its site's listed position, with a row for each direction of the field. An element's sites are numbered in the structure's order.", "The remaining notes are on the crystal's structure and ground state.", "The gap in r²SCAN is typically 20 to 30% too narrow, by our tests."], "caution": "Some of these results are doubtful; see the notes after them.", "structure": {"cell": {"a": 8.453, "b": 5.604, "c": 7.6, "beta": 92.16}, "sites": [["Sr", "2a", 0, 0, 0], ["Zr", "2c", 0, 0, 0.5], ["As", "4i", 0.3668, 0, 0.7289], ["O", "4i", 0.2377, 0, 0.5549], ["O", "4i", 0.2931, 0, 0.9268], ["O", "8j", 0.0197, 0.2511, 0.2941]], "relaxed_in": "r²SCAN", "starting_structure": "a calculated one, made by putting other elements into a structure from the Materials Project or the Crystallography Open Database and relaxing it with the learned potential PET-OMat"}, "values": {"electronic_permittivity": 2.98, "refractive_index": 1.73, "principal_refractive_indices": [1.714, 1.734, 1.734], "birefringence": 0.02, "reflectance_below_the_gap": 0.071, "electronic_polarisability_Å3_per_formula_unit": 17.1, "electronic_permittivity_tensor": [[3.0, 0, 0.02], [0, 3.01, 0], [0.02, 0, 2.94]], "born_charges_e": [{"site": "Sr", "mean": 2.58, "tensor": [[2.5, 0, 0.15], [0, 2.3, 0], [-0.36, 0, 2.95]]}, {"site": "Zr", "mean": 5.39, "tensor": [[5.87, 0, -1.03], [0, 5.5, 0], [1.06, 0, 4.79]]}, {"site": "As", "mean": 3.77, "tensor": [[3.77, 0, 0.52], [0, 4.12, 0], [-0.25, 0, 3.41]]}, {"site": "O1", "mean": -2.04, "tensor": [[-3.33, 0, -1.01], [0, -1.19, 0], [-1.0, 0, -1.61]]}, {"site": "O2", "mean": -1.59, "tensor": [[-1.66, 0, 0.21], [0, -1.26, 0], [0.48, 0, -1.84]]}, {"site": "O3", "mean": -2.06, "tensor": [[-1.48, -0.87, 0.36], [-0.74, -2.79, 0.81], [0.21, 0.54, -1.91]]}]}, "ground_state": {"method": "r²SCAN", "program": "dft", "energy_above_hull_meV_per_atom": 14, "magnetic_order": "none"}, "notes_on_the_results": {"notes": ["The structure's stability wasn't tested in HSE06. In r²SCAN a vibration at Γ is imaginary, at 41i cm⁻¹."]}, "run_times": {"this_property": ["HSE06 single point (12 atoms, 18 k-points): 7 s on 16 vCPUs (AMD EPYC).", "HSE06 DFPT permittivity and Born charges with their ground state (12 atoms, 18 k-points, further k-points of its own for the field's response): 50 s on 16 vCPUs (AMD EPYC).", "Together these used 15 vCPU-minutes."]}}